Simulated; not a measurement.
{"formula": "K2RhCl2F4", "space_group": "I4/mmm", "property": "orbital make-up of the electronic states", "method": {"name": "r²SCAN, with Löwdin's projections of the states", "program": "our DFT code", "known_error": "In our tests on 61 crystals, our DFT code and VASP agreed within 0.05 eV on a centre and 1 point on a share nine times in ten, but another choice of orbitals often changes a share by 10 to 60% of itself, and typically moves a centre by 0.1 eV, or by 0.3 for an early metal's d and 0.7 for a metal's p."}, "notes": ["Our DFT code projects the states on free atoms' orbitals, made orthogonal by Löwdin's method, and our own script averages over energy, so counts and shares are approximate.", "A shell's centre is the mean energy of the middle 80% of its filled states, over all its element's atoms, and its marks are the means around their 10% and 90% points. Its count includes its share of the bonds, so a formally empty shell has one too.", "What a shell has below the lowest energy that is counted, as in the 2s bands of N, O and F, is left out, so its count can be short.", "Energies are from the valence-band top, and states are counted down to −12 eV, or −17 for K 3p. A shell may have gaps between its marks, so its centre is a mean and needn't be a level. Weight in a distant band can pull a mark far out, and the centre too.", "The shares of the highest filled and the lowest empty state are means over any states that are degenerate with them. Those within 0.3 eV can differ, since a flatter band nearby can outweigh that state.", "The rest of the states lies in shells that aren't named, such as most elements' outer s, or in no orbital, as between the atoms. Most metals' empty p shells aren't projected on, so their neighbours' counts and shares take in part of that weight.", "The remaining notes are on the crystal's structure and ground state.", "r²SCAN can choose the wrong magnetic order, or give one to a crystal that really has none."], "caution": "The crystal's structure or ground state is in some doubt; see the notes after the results.", "values": {"filled_shells": {"K 3p": {"electrons_per_atom": 6.0, "centre_eV": -11.82, "lower_mark_eV": -11.9, "upper_mark_eV": -11.7}, "Rh 4d": {"electrons_per_atom": 6.8, "centre_eV": -3.36, "lower_mark_eV": -6.2, "upper_mark_eV": -0.3}, "Cl 3p": {"electrons_per_atom": 5.5, "centre_eV": -1.85, "lower_mark_eV": -4.2, "upper_mark_eV": -0.7}, "F 2p": {"electrons_per_atom": 5.6, "centre_eV": -3.8, "lower_mark_eV": -5.8, "upper_mark_eV": -1.8}}, "shares_within_0.3_eV_of_the_valence_band_top_percent": {"Rh 4d": 50, "Cl 3p": 33, "F 2p": 15, "the rest": 1}, "shares_within_0.3_eV_of_the_conduction_band_bottom_percent": {"Rh 4d": 68, "F 2p": 30, "the rest": 2}, "shares_of_the_highest_filled_state_percent": {"Rh 4d": 48, "Cl 3p": 36, "F 2p": 15, "the rest": 1}, "shares_of_the_lowest_empty_state_percent": {"Rh 4d": 70, "F 2p": 27, "the rest": 3}, "other_spins_edge_below_the_valence_band_top_eV": 0.23, "other_spins_edge_above_the_conduction_band_bottom_eV": 1.44, "top_and_bottom_have_opposite_spins": false}, "structure": {"cell": {"a": 6.403, "c": 8.502}, "sites": [["K", "4d", 0, 0.5, 0.25], ["Rh", "2a", 0, 0, 0], ["Cl", "4e", 0, 0, 0.2736], ["F", "8h", 0.2108, 0.2108, 0]], "relaxed_in": "r²SCAN", "starting_structure": "a calculated one from the Alexandria database"}, "ground_state": {"method": "r²SCAN", "program": "our DFT code", "energy_above_hull_meV_per_atom": 28, "magnetic_order": "ferromagnetic", "kind_of_order_is_decided_in_this_method": false}, "notes_on_the_results": {"notes": ["The highest energy at which K 3p holds most of the states is −11.72 eV, and the next band begins 5.20 eV above that.", "The remaining notes are on the crystal's structure and ground state.", "The magnetic order is undecided, since the lowest states are too close to rank with confidence.", "The gap depends on the order: in r²SCAN and on the same k-points, another state, with opposed spins and no net moment, has a gap that is 0.08 eV wider.", "Without a U, the gap in r²SCAN of a compound with moments on an open d shell can be several times too narrow.", "The ground state leaves out spin–orbit coupling, which is strong on Rh, and can change or remove the moments, and with them the order and any gap."]}, "run_times": {"this_property": ["Our DFT code, r²SCAN single point with density of states (9 atoms, 7×7×7 k-mesh, 12×12×12 k-mesh for the density of states, spin-polarised): 30 s on 16 vCPUs (Intel Xeon)."]}}